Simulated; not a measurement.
{"formula": "SiO2", "space_group": "I-42d", "property": "Seebeck coefficient against doping and temperature", "of": {"carriers": "holes"}, "method": {"name": "Boltzmann equation at a constant relaxation time, on r²SCAN's bands with spin–orbit coupling", "program": "The DFT code and BoltzTraP2 26.3.1"}, "notes": ["BoltzTraP2 interpolated the bands from 95 k-points that symmetry leaves distinct, and misses further points near the edges by about 1 meV.", "Each mass is that of one parabolic band with as many holes and the same conductivity or Seebeck coefficient.", "The values without an axis are for grains of all orientations side by side.", "While one sign of carrier conducts, the coefficient depends on how the relaxation time changes with energy, and not on its length. The second set of values has scattering in proportion to the density of states, which in doped crystals missed measurements by more, nearly always falling short, and sometimes had the wrong sign.", "Doping only moves the Fermi level in the static crystal's bands, which is crude at 10²¹ per cm³. Phonon drag and polarons are left out, and whether the crystal can be so doped or so heated isn't calculated.", "The remaining notes are on the crystal's structure and ground state.", "A real form can lie above another if it is made at high pressure or temperature. DFT can also misrank two forms, as r²SCAN puts rutile above anatase, and hcp Co above bcc.", "The gap in r²SCAN is typically 20 to 30% too narrow, by our tests."], "caution": "Some of these results are doubtful; see the notes after them.", "values": {"net_doping_per_cm3": [1e+18, 1e+19, 1e+20, 1e+21], "seebeck_coefficient_microvolt_per_K": {"300 K": [736, 538, 342, 166], "600 K": [848, 649, 452, 261], "900 K": [896, 698, 500, 304]}, "seebeck_coefficient_with_scattering_by_density_of_states_microvolt_per_K": {"300 K": [654, 456, 262, 92], "600 K": [771, 573, 376, 190], "900 K": [848, 650, 453, 262]}, "seebeck_coefficient_by_axis_microvolt_per_K": {"a": {"300 K": [744, 546, 350, 175], "600 K": [858, 659, 462, 270], "900 K": [905, 706, 508, 312]}, "c": {"300 K": [724, 526, 330, 153], "600 K": [830, 632, 434, 243], "900 K": [879, 680, 482, 287]}}, "conductivity_over_relaxation_time_1e18_per_ohm_m_s": {"300 K": [0.0064, 0.064, 0.63, 5.8], "600 K": [0.0048, 0.048, 0.48, 4.6], "900 K": [0.004, 0.04, 0.4, 3.9]}, "conductivity_over_relaxation_time_by_axis_1e18_per_ohm_m_s": {"a": {"300 K": [0.0057, 0.057, 0.57, 5.3], "600 K": [0.0046, 0.046, 0.46, 4.5], "900 K": [0.004, 0.04, 0.4, 4.0]}, "c": {"300 K": [0.0077, 0.077, 0.76, 6.6], "600 K": [0.0051, 0.051, 0.51, 4.8], "900 K": [0.004, 0.04, 0.39, 3.8]}}, "fermi_level_below_the_valence_band_top_eV": {"300 K": [-0.15, -0.09, -0.03, 0.04], "600 K": [-0.38, -0.26, -0.14, -0.01], "900 K": [-0.62, -0.45, -0.27, -0.08]}, "conductivity_mass_in_electron_masses": {"300 K": [4.4, 4.4, 4.5, 4.9], "600 K": [5.9, 5.9, 5.9, 6.2], "900 K": [7.0, 7.0, 7.0, 7.2]}, "seebeck_mass_in_electron_masses": {"300 K": [6.5, 6.6, 6.6, 7.1], "600 K": [7.8, 7.8, 7.8, 8.0], "900 K": [7.5, 7.5, 7.5, 7.5]}, "highest_power_factor_over_relaxation_time_1e10_W_per_m_K2_s": {"300 K": 16, "600 K": 31, "900 K": 36}, "doping_at_that_power_factor_per_cm3": {"300 K": 1e+21, "600 K": 1e+21, "900 K": 1e+21}, "seebeck_coefficient_at_that_power_factor_microvolt_per_K": {"300 K": 166, "600 K": 261, "900 K": 304}, "gap_of_these_bands_eV": 6.54}, "structure": {"cell": {"a": 4.951, "c": 7.315}, "sites": [["Si", "4a", 0, 0, 0], ["O", "8d", 0.0972, 0.25, 0.125]], "relaxed_in": "r²SCAN", "starting_structure": "a calculated one from the Materials Project"}, "ground_state": {"method": "r²SCAN", "program": "dft", "energy_above_hull_meV_per_atom": 6, "magnetic_order": "none"}, "notes_on_the_results": {"notes": ["The bands have a gap of 6.54 eV, against a gap of 6.55 eV without spin–orbit coupling.", "Within 0.3 eV of their top, the valence bands have maxima at Γ (one valley, shared by 2 bands).", "The highest power factor is sought among the dopings of 10¹⁷ to 10²¹ per cm³ that give the coefficient the carriers' own sign, and leave the Fermi level within 0.5 eV of the gap. At 300, 600 and 900 K it is still rising at one of those limits.", "The remaining notes are on the crystal's structure and ground state.", "The crystal lies 6 meV per atom above another structure of this formula, a measured one (COD 9005017) in space group P3_221."], "on_the_method": {"known_error": "In our only tests with gaps over 1 eV in r²SCAN, on three oxides and TiCoSb, whose gaps reach 2.2 eV, it fell short of all 14 measured coefficients, typically by a third."}}, "run_times": {"this_property": ["r²SCAN+SOC single point with band energies, 3 runs (6 atoms, 5×5×5 k-mesh): from 10 s (bands at 16 k-points) to 15 s (bands at 50 k-points) on 4 vCPUs (AMD EPYC), summing to 38 s.", "BoltzTraP2, band interpolation and Boltzmann transport (6 atoms, 10 bands, 95 irreducible k-points): 7 s on 4 vCPUs (AMD EPYC).", "BoltzTraP2, band interpolation and search for valleys (6 atoms, 10 bands, 95 irreducible k-points): 3 s on 4 vCPUs (AMD EPYC).", "Together these used 3.2 vCPU-minutes."]}}